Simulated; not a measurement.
{"formula": "YRuSn", "space_group": "P-62m", "property": "Bader charges", "method": {"name": "r²SCAN, with Bader's analysis of the density", "program": "our DFT code", "known_error": "In our tests on over 100 crystals, our DFT code's and VASP's mean charges of an element differed by 0.01 e in the median, and by about 0.3 e at most, in perchlorates, where our DFT code's match a calculation with all the electrons."}, "notes": ["Sites are numbered by element in the order of the structure's list, and are given only where an element's atoms differ by 0.05 e or more.", "A Bader charge is not an oxidation state: in a salt it's usually smaller, and in an alloy it also counts how the atoms share the space.", "Our own script averages the atoms' charges, and gives any maximum of the density on a bond between two like atoms of a non-metal or metalloid to those atoms.", "Electrons between the atoms, as in an electride, count as an atom's unless the density has a maximum there.", "The values leave out spin–orbit coupling."], "caution": "The crystal's structure or ground state is in some doubt; see the notes after the results.", "structure": {"cell": {"a": 7.446, "c": 3.93}, "sites": [["Y", "3f", 0.4068, 0, 0], ["Ru", "1a", 0, 0, 0], ["Ru", "2d", "1/3", "2/3", 0.5], ["Sn", "3g", 0.7408, 0, 0.5]], "relaxed_in": "r²SCAN", "starting_structure": "a calculated one from the Alexandria database"}, "values": {"mean_charges_e": {"Y": 1.62, "Ru": -1.41, "Sn": -0.21}, "charges_of_unlike_sites_e": {"Ru1": -1.19, "Ru2": -1.52}, "mean_basin_volumes_Å3": {"Y": 15.2, "Ru": 24.5, "Sn": 23.1}}, "ground_state": {"method": "r²SCAN", "program": "our DFT code", "energy_above_hull_meV_per_atom": 72, "magnetic_order": "none"}, "notes_on_the_results": {"notes": ["The remaining notes are on the crystal's structure and ground state.", "The crystal lies 72 meV per atom above another structure of this formula, one from Alexandria in space group P4/nmm."]}, "run_times": {"this_property": ["Our DFT code, r²SCAN single point with Bader charges (9 atoms, 686 k-points): 27 s on 4 vCPUs (AMD EPYC)."]}}